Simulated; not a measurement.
{"formula": "Eu2SiS4", "space_group": "P2_1/m", "property": "effective masses", "method": {"name": "r²SCAN without spin–orbit coupling or phonons, as the bare bands' conductivity masses, averaged over each edge's carriers at 300 K", "program": "The DFT code and BoltzTraP2 26.3.1", "known_error": "We have no test on magnets or on bands as narrow as its holes', whose masses depend strongly on the functional, and whose real carriers often hop as small polarons."}, "notes": ["A carrier's mass is the harmonic mean over directions.", "The distance to the next band is the least at one k-point, among the states within 0.1 eV of the edge.", "A density-of-states mass is that of one band with both spins which would hold as many carriers.", "Spin–orbit coupling on its heavy atoms can change the masses markedly.", "The moments are held in their order, which a real crystal may have lost at 300 K. Another order, even of nearly the same energy, can halve or double a heavy mass.", "Values are capped at 50 mₑ. A heavier mass is only rough, and the interpolation's noise can make it far too light.", "r²SCAN puts europium's filled 4f states too high, so the holes here may be theirs where a real crystal's aren't.", "Coordinates of k are in the reciprocal axes of the conventional cell.", "The remaining notes are on the crystal's structure and ground state.", "r²SCAN can make the volume of a compound of divalent Eu 5% too small.", "r²SCAN puts europium's filled 4f states too high, so the real gap may be much wider than r²SCAN's.", "r²SCAN can choose the wrong magnetic order, or give one to a crystal that really has none."], "caution": "Some of these results are doubtful; see the notes after them.", "values": {"electron_mass_mₑ": 0.63, "electron_masses_by_direction_mₑ": {"at 2° from c": 0.44, "along b": 0.67, "at 2° from the normal to the bc plane": 1.0}, "electron_density_of_states_mass_mₑ": 0.42, "effective_density_of_conduction_states_at_300_K_per_cm3": 6.8e+18, "conduction_bottom_at": "zone-boundary point k = (0.5, 0, 0)", "distance_to_the_next_conduction_band_of_its_spin_eV": 0.71, "distance_to_the_conduction_bottom_of_the_other_spin_eV": 0.48, "hole_mass_mₑ": "over 50", "hole_masses_by_direction_mₑ": {"along b": 26, "at 5° from c": "over 50", "at 5° from the normal to the bc plane": "over 50"}, "hole_density_of_states_mass_mₑ": 15, "effective_density_of_valence_states_at_300_K_per_cm3": 1.5e+21, "valence_top_at": "Γ", "distance_to_the_next_valence_band_of_its_spin_eV": 0.0, "distance_to_the_valence_top_of_the_other_spin_eV": 2.49}, "structure": {"cell": {"a": 6.547, "b": 6.584, "c": 8.09, "beta": 108.09}, "sites": [["Eu", "2e", 0.2175, 0.25, 0.0503], ["Eu", "2e", 0.2713, 0.25, 0.5693], ["Si", "2e", 0.7762, 0.25, 0.2012], ["S", "2e", 0.5821, 0.25, 0.3685], ["S", "2e", 0.6067, 0.25, 0.9317], ["S", "4f", 0.009, -0.0003, 0.7391]], "relaxed_in": "r²SCAN", "starting_structure": "a measured one from the Crystallography Open Database"}, "ground_state": {"method": "r²SCAN", "program": "dft", "energy_above_hull_meV_per_atom": 0, "magnetic_order": "ferromagnetic"}, "notes_on_the_results": {"notes": ["Holes, whose edge lies at Γ: 26.3 mₑ along b, 180 at 5° from c and 220 at 5° from the normal to the bc plane, with a harmonic mean of 62. Their density-of-states mass, that of one band with both spins which would hold as many carriers as all their valleys do, is 15.4 mₑ. At the edge's own wavevector, the next band of its spin lies 0.06 eV lower. Among the states within 0.1 eV of the edge, that vertical distance falls to zero. The other spin's edge lies about 2.49 eV lower.", "The gap of these bands, 0.28 eV, is well under HSE06's, 2.00, so their edges may be other states than the real ones, or have other shapes."]}, "run_times": {"this_property": ["r²SCAN single point with band energies, 6 runs (14 atoms, 120 k-points, spin-polarised): from 19 s (bands at 53 k-points) to 43 s (bands at 320 k-points) on 16 vCPUs (AMD EPYC), summing to 3.2 min.", "BoltzTraP2, band interpolation and Boltzmann transport (14 atoms, 30 bands, 433 irreducible k-points): 32 s on 4 vCPUs (AMD EPYC).", "Together these used 53 vCPU-minutes."]}}